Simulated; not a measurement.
{"material": "amorphous SiO₂/largely crystalline HfO₂ with an oxide layer of 50% Gd and 50% Zr", "family": "dipole layers between amorphous silica and largely crystalline hafnia", "design": {"dopant": "Gd", "codopant": "Zr", "share": 50}, "added_cations_1e14_per_cm2": {"Gd": 3.63, "Zr": 3.63}, "method": "Learned potentials made this structure. NEP89 quenched the two films, and PET-MAD relaxed them, and then, with every mass set to 25 u, melted the middle of the stack at 5000 K, held it at 3200 K for 4.5 ps, cooled it to 1400 K in 9 ps and then to 100 K, and relaxed it. r²SCAN in VASP at 420 eV (PAW, Γ point, dipole correction) then relaxed it for up to 12 steps, towards 0.12 eV/Å. Atoms tagged 0 stayed where the potentials put them, and those tagged 2 moved as one body. A threshold shift is the vacuum step of a blank, which is the same stack with a layer of HfO₂, less this stack's. The learned potential is poor for open 4f shells, so it melted Y in place of Gd, and only the DFT relaxation tells the two apart. There Gd is trivalent, with its 4f electrons held in the core, so their levels are left out of the gap. Our DFT code has no PAW file of Eu, Gd or Yb with 4f in the core, so VASP calculated these cells. The undoped ones are our DFT code's.", "check_against_measurements": "This method missed its check: for six elements, differences between mean shifts were 0.32 V off, where 0.25 was allowed and predicting no change gives 0.44. That supports a large change's direction, and not its size. The other quantities are unchecked. Measured with Gd alone, in other stacks: about −0.35 V from a cap of unknown dose, though +0.11 V without the gate's silicon overlayer (Caraveo-Frescas et al., Applied Physics Letters, 2012). No measured shift was compared for Zr.", "limits": "There is no silicon channel, gate metal or fixed charge, and the layer was put at the interface by hand. The potentials have no explicit long-range electrostatics. PET-MAD's energies favour large dipoles more than r²SCAN's do, so it probably exaggerates differences between layers. The slab's free faces can set its gap. The melt's height is fixed by an assumed volume for each oxide, which the added thickness mostly repeats.", "note": "This is one small glass. Its step scatters from glass to glass by 0.6 to 1.2 V, depending on the layer, so only the mean of many is a prediction. A state's shares are of its weight inside VASP's PAW spheres, and another division would give other shares.", "zero_of_the_shifts": "The blank only adds HfO₂ to HfO₂, which should shift nothing, yet its vacuum step lies 0.26 ± 0.05 V from that of the stack with no layer, for an unknown cause. So the zero of these shifts is unsure by about that much, and those from the blank were mostly more negative than the measured ones. This layer's mean shift is negative from the blank and positive from the stack with no layer, so the calculation doesn't show which way it moves a threshold.", "threshold_shift_of_all_cells_V": {"mean": -0.202, "standard_error": 0.063, "cells": 128, "mean_from_the_stack_with_no_layer": 0.063}, "r2SCAN": {"vacuum_step_hafnia_less_silica_eV": -1.799, "slab_gap_eV": 3.991, "highest_filled_state_shares": {"O": 0.95, "Si": 0.0, "Hf": 0.03, "Gd": 0.01, "Zr": 0.02}, "lowest_empty_state_shares": {"O": 0.15, "Si": 0.0, "Hf": 0.84, "Gd": 0.0, "Zr": 0.0}, "threshold_shift_V": 0.8, "largest_force_left_eV_per_angstrom": 0.151, "dopants": {"Gd": {"effective_coordination_number": 5.1, "oxygen_bond_angstrom": 2.28, "share_of_its_oxygens_on_Si": 0.35, "share_of_its_oxygens_on_Hf": 0.65}, "Zr": {"effective_coordination_number": 4.54, "oxygen_bond_angstrom": 2.029, "share_of_its_oxygens_on_Si": 0.35, "share_of_its_oxygens_on_Hf": 0.53}}, "Si_O_Si_bridges": 43, "oxygens_on_one_Si": 10, "O_O_bonds": 0}, "structure_from_the_learned_potentials": {"cell_angstrom": [10.5, 10.5, 29.0], "elements": "O O Si Si Si Si O Si O O O Si O O O O O O O O Si Si Si Si O O O O O O O Si O O O O O O Si O Si O O O Si Si Si Si O O Si Si Si O O O Si O O O O O O Si Si Si O O O O O O Hf O O O Hf O Hf O O Hf Hf O Hf O O O O Hf O Hf Hf O O O O O O O O O O O O O O O O Hf O O Hf Hf O Hf O O O O Hf Hf Hf O Hf Hf Hf Hf O O O O O O Hf O O O O Hf Hf O O Hf Gd Gd O O Zr Zr O O O O O Gd O Gd O O O O O Zr O Zr", "tags": "0100001111100111010100100100001000100110110110111110111110110001001100001121112222212221222111221122212121111112122221121212122112112221121121211111111111111111111111", "positions_angstrom": [[1.488, 1.186, 6.926], [3.841, 1.354, 10.117], [5.208, 3.607, 6.27], [2.001, 6.512, 8.491], [0.108, 1.765, 7.621], [2.524, 10.424, 6.7], [0.219, 3.737, 10.986], [7.132, 0.599, 12.229], [1.619, 1.446, 11.446], [5.885, 10.067, 12.269], [6.563, 2.146, 12.139], [10.142, 4.735, 7.921], [2.964, 9.984, 8.219], [9.572, 8.76, 10.428], [4.662, 9.391, 10.032], [7.814, 0.481, 13.735], [0.076, 7.246, 5.127], [8.861, 7.85, 12.876], [6.92, 10.474, 6.139], [5.928, 6.091, 16.711], [5.449, 0.636, 6.473], [6.545, 5.991, 6.412], [4.114, 4.922, 11.457], [3.738, 6.014, 6.135], [5.057, 3.62, 7.887], [6.528, 3.747, 9.949], [7.717, 6.801, 5.656], [5.443, 2.107, 5.793], [2.614, 6.814, 5.303], [1.752, 9.341, 5.768], [2.193, 7.21, 9.918], [5.653, 4.68, 8.95], [9.348, 0.839, 7.111], [1.266, 7.563, 7.495], [6.98, 8.357, 10.454], [9.539, 5.99, 7.1], [3.376, 6.123, 7.72], [2.851, 8.763, 12.105], [9.377, 4.613, 10.688], [9.103, 8.836, 6.242], [5.615, 8.824, 11.218], [0.128, 1.69, 9.275], [10.342, 3.314, 7.14], [9.701, 1.616, 12.005], [6.713, 3.654, 11.553], [9.23, 7.217, 6.056], [3.197, 1.894, 11.508], [0.026, 0.685, 16.605], [4.537, 5.327, 9.938], [9.089, 4.367, 9.109], [0.239, 2.106, 10.863], [4.172, 0.146, 9.098], [2.294, 7.373, 11.544], [8.251, 4.118, 11.773], [9.481, 6.189, 10.816], [0.756, 7.398, 12.142], [9.728, 7.589, 11.57], [7.96, 9.428, 8.336], [3.593, 1.27, 12.946], [7.872, 0.255, 10.796], [6.523, 4.466, 5.844], [3.907, 4.44, 5.707], [3.986, 0.092, 5.953], [8.126, 9.367, 9.954], [1.427, 7.761, 5.878], [8.323, 10.082, 6.909], [5.555, 4.608, 12.237], [0.224, 3.541, 14.347], [5.176, 6.732, 5.945], [1.083, 5.178, 8.531], [6.45, 5.825, 8.063], [5.37, 0.556, 8.092], [7.49, 3.583, 19.821], [5.492, 3.749, 15.608], [7.48, 4.259, 22.051], [4.29, 6.212, 14.498], [5.177, 0.789, 18.366], [0.52, 4.476, 18.31], [7.481, 8.04, 23.43], [0.486, 6.793, 21.848], [3.981, 4.265, 22.06], [5.732, 5.376, 22.334], [3.979, 8.043, 23.436], [9.171, 2.422, 19.814], [5.731, 0.131, 22.343], [0.481, 4.264, 22.06], [9.231, 1.494, 23.823], [9.395, 5.504, 16.261], [2.23, 1.499, 23.83], [3.981, 2.795, 23.454], [5.731, 1.496, 23.82], [2.375, 8.982, 16.464], [5.452, 7.874, 17.401], [8.555, 8.558, 15.754], [2.231, 9.191, 23.867], [2.231, 3.943, 23.873], [3.497, 7.298, 17.087], [2.286, 10.131, 20.295], [9.227, 3.939, 23.872], [0.484, 9.518, 22.05], [3.973, 1.546, 21.867], [2.435, 7.515, 19.698], [2.229, 6.749, 23.814], [5.829, 8.648, 15.471], [7.479, 1.541, 21.865], [1.944, 5.525, 16.422], [0.825, 9.96, 17.411], [0.436, 7.167, 18.218], [8.921, 0.64, 16.734], [7.351, 4.592, 15.926], [9.351, 4.973, 20.215], [3.969, 6.794, 21.85], [7.377, 8.909, 19.781], [0.483, 8.041, 23.435], [5.733, 9.187, 23.862], [2.231, 0.137, 22.348], [7.481, 9.514, 22.044], [3.114, 10.396, 15.34], [6.773, 9.565, 17.919], [3.979, 9.518, 22.05], [3.874, 8.805, 20.049], [0.481, 2.794, 23.455], [4.161, 3.604, 19.749], [9.232, 6.744, 23.802], [0.255, 3.451, 20.025], [9.231, 5.375, 22.334], [2.23, 5.381, 22.339], [2.118, 5.95, 18.462], [5.788, 4.729, 20.307], [5.734, 3.941, 23.873], [5.34, 7.573, 12.183], [3.862, 4.809, 18.205], [5.729, 6.747, 23.801], [0.483, 1.546, 21.868], [7.481, 2.792, 23.451], [3.983, 9.557, 18.1], [7.798, 4.417, 18.038], [9.23, 9.184, 23.86], [5.537, 7.735, 19.438], [9.329, 5.911, 18.236], [9.232, 0.131, 22.343], [5.643, 10.248, 20.223], [7.479, 6.788, 21.846], [4.047, 5.108, 16.107], [9.728, 7.198, 14.75], [1.948, 10.113, 13.487], [0.582, 2.087, 17.179], [8.094, 3.014, 15.008], [5.906, 7.137, 14.053], [9.445, 2.064, 13.975], [6.043, 2.386, 19.291], [5.732, 0.952, 16.442], [9.119, 9.848, 20.19], [1.268, 8.424, 14.956], [3.625, 1.974, 18.735], [4.382, 1.872, 14.984], [0.251, 0.703, 14.93], [0.542, 8.975, 19.617], [2.248, 4.557, 20.209], [2.917, 3.311, 15.646], [3.351, 3.492, 11.491], [7.462, 5.946, 14.436], [3.076, 6.012, 12.019], [7.438, 10.11, 15.872], [8.241, 7.398, 18.891], [1.0, 3.773, 16.124]]}, "structure_after_r2SCAN": {"cell_angstrom": [10.5, 10.5, 29.0], "elements": "O O Si Si Si Si O Si O O O Si O O O O O O O O Si Si Si Si O O O O O O O Si O O O O O O Si O Si O O O Si Si Si Si O O Si Si Si O O O Si O O O O O O Si Si Si O O O O O O Hf O O O Hf O Hf O O Hf Hf O Hf O O O O Hf O Hf Hf O O O O O O O O O O O O O O O O Hf O O Hf Hf O Hf O O O O Hf Hf Hf O Hf Hf Hf Hf O O O O O O Hf O O O O Hf Hf O O Hf Gd Gd O O Zr Zr O O O O O Gd O Gd O O O O O Zr O Zr", "tags": "0100001111100111010100100100001000100110110110111110111110110001001100001121112222212221222111221122212121111112122221121212122112112221121121211111111111111111111111", "positions_angstrom": [[1.488, 1.186, 6.926], [3.824, 1.422, 10.002], [5.208, 3.607, 6.27], [2.001, 6.512, 8.491], [0.108, 1.765, 7.621], [2.524, 10.424, 6.7], [0.234, 3.744, 10.966], [7.228, 0.547, 12.188], [1.66, 1.484, 11.422], [6.035, 9.93, 12.275], [6.59, 2.078, 12.143], [10.142, 4.735, 7.921], [2.964, 9.984, 8.219], [9.649, 8.757, 10.353], [4.714, 9.435, 10.026], [7.957, 0.442, 13.659], [0.076, 7.246, 5.127], [8.853, 7.954, 12.805], [6.92, 10.474, 6.139], [6.239, 6.118, 16.522], [5.449, 0.636, 6.473], [6.545, 5.991, 6.412], [4.137, 4.954, 11.452], [3.738, 6.014, 6.135], [5.057, 3.62, 7.887], [6.502, 3.694, 9.93], [7.717, 6.801, 5.656], [5.443, 2.107, 5.793], [2.614, 6.814, 5.303], [1.752, 9.341, 5.768], [2.173, 7.18, 9.927], [5.653, 4.68, 8.95], [9.348, 0.839, 7.111], [1.266, 7.563, 7.495], [7.06, 8.335, 10.393], [9.539, 5.99, 7.1], [3.376, 6.123, 7.72], [2.956, 8.743, 11.993], [9.389, 4.616, 10.684], [9.103, 8.836, 6.242], [5.678, 8.775, 11.13], [0.146, 1.688, 9.268], [10.342, 3.314, 7.14], [9.732, 1.602, 11.973], [6.718, 3.593, 11.527], [9.23, 7.217, 6.056], [3.225, 1.972, 11.394], [0.381, 0.762, 16.455], [4.583, 5.381, 9.948], [9.08, 4.39, 9.108], [0.262, 2.116, 10.845], [4.172, 0.146, 9.098], [2.324, 7.364, 11.537], [8.239, 4.101, 11.719], [9.525, 6.188, 10.85], [0.775, 7.454, 12.164], [9.753, 7.624, 11.529], [7.96, 9.428, 8.336], [3.775, 1.317, 12.75], [7.929, 0.25, 10.741], [6.523, 4.466, 5.844], [3.907, 4.44, 5.707], [3.986, 0.092, 5.953], [8.194, 9.36, 9.916], [1.427, 7.761, 5.878], [8.323, 10.082, 6.909], [5.542, 4.505, 12.23], [0.413, 3.493, 14.2], [5.176, 6.732, 5.945], [1.083, 5.178, 8.531], [6.45, 5.825, 8.063], [5.37, 0.556, 8.092], [7.784, 3.639, 19.503], [5.798, 3.812, 15.374], [7.77, 4.279, 21.687], [4.668, 6.343, 14.297], [5.461, 0.82, 18.119], [0.807, 4.55, 17.962], [7.771, 8.06, 23.066], [0.775, 6.813, 21.485], [4.27, 4.285, 21.697], [6.021, 5.396, 21.97], [4.269, 8.063, 23.072], [9.448, 2.493, 19.478], [6.021, 0.152, 21.979], [0.77, 4.284, 21.696], [9.52, 1.514, 23.459], [9.613, 5.6, 15.982], [2.519, 1.519, 23.466], [4.27, 2.815, 23.09], [6.021, 1.516, 23.456], [2.686, 9.023, 16.296], [5.738, 7.9, 17.125], [8.983, 8.624, 15.67], [2.521, 9.211, 23.503], [2.52, 3.964, 23.51], [3.797, 7.294, 16.828], [2.57, 10.075, 19.963], [9.517, 3.959, 23.508], [0.773, 9.538, 21.686], [4.263, 1.566, 21.503], [2.743, 7.482, 19.376], [2.519, 6.769, 23.45], [6.203, 8.677, 15.256], [7.769, 1.561, 21.501], [2.262, 5.511, 16.067], [1.109, 9.995, 17.222], [0.816, 7.185, 17.761], [9.258, 0.842, 16.358], [7.635, 4.681, 15.692], [9.669, 5.008, 19.883], [4.258, 6.814, 21.486], [7.706, 8.935, 19.52], [0.772, 8.061, 23.071], [6.022, 9.207, 23.498], [2.52, 0.157, 21.984], [7.77, 9.534, 21.68], [3.472, 10.4, 15.183], [7.125, 9.547, 17.675], [4.269, 9.538, 21.687], [4.152, 8.781, 19.74], [0.77, 2.814, 23.091], [4.462, 3.631, 19.418], [9.522, 6.764, 23.438], [0.557, 3.468, 19.644], [9.52, 5.395, 21.97], [2.52, 5.401, 21.975], [2.436, 5.966, 18.107], [6.071, 4.774, 19.968], [6.024, 3.961, 23.509], [5.388, 7.448, 11.961], [4.147, 4.795, 17.865], [6.019, 6.767, 23.437], [0.772, 1.566, 21.504], [7.77, 2.812, 23.087], [4.31, 9.55, 17.82], [8.113, 4.526, 17.771], [9.519, 9.204, 23.496], [5.892, 7.771, 19.155], [9.68, 5.96, 17.935], [9.522, 0.151, 21.98], [5.932, 10.284, 19.911], [7.769, 6.808, 21.483], [4.363, 5.146, 15.796], [10.124, 7.266, 14.562], [2.2, 10.208, 13.364], [0.956, 2.129, 17.12], [8.256, 3.049, 14.804], [6.282, 7.24, 13.761], [9.625, 1.996, 13.972], [6.341, 2.444, 18.956], [6.077, 0.962, 16.239], [9.39, 10.008, 19.9], [1.589, 8.476, 14.799], [3.914, 1.989, 18.448], [4.837, 1.897, 14.681], [0.688, 0.788, 14.811], [0.732, 8.89, 19.317], [2.54, 4.575, 19.866], [3.275, 3.303, 15.294], [3.309, 3.562, 11.378], [7.692, 5.933, 14.161], [3.07, 6.004, 12.05], [7.755, 10.109, 15.713], [8.869, 7.55, 18.796], [1.406, 3.713, 15.86]]}, "run_times": ["melt and quench of 2 cells with the learned potential PET-MAD, 64 runs (166 atoms): 2,068 to 4,930 s each on 4 vCPUs (AMD EPYC, Intel Xeon).", "r²SCAN relaxation in VASP, 128 runs (166 atoms): 1,004 to 11,550 s each on 16 vCPUs (AMD EPYC, Intel Xeon).", "HSE06 single point in VASP, 4 runs (166 atoms): 1,607 to 2,056 s each on 16 vCPUs (AMD EPYC, Intel Xeon)."]}